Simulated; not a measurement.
{"formula": "C7H6ClNO2", "space_group": "P-1", "property": "electric field gradients and quadrupole couplings", "method": {"name": "r²SCAN+rVV10", "program": "dft", "known_error": "In our tests on 74 crystals, 83 quadrupole couplings of various elements lay typically 10% from the measured ones, and within 25% four times in five, though small ones can be far off."}, "notes": ["The gradients are for atoms at rest. Vzz is the tensor's principal value of largest size. A coupling is the size of eQVzz/h, for the isotope's tabulated quadrupole moment Q (Stone, IAEA, INDC(NDS)-0833, 2021). A site's number counts its element's sites in the structure's order.", "Our tests had no ²H, and no ¹⁴N in a molecule. Where water or a CH₃, NH₃ or NH₄ group turns, a measured coupling is an average, and can be far smaller.", "The remaining notes are on the crystal's structure and ground state.", "In a crystal of molecules, the gap in r²SCAN+rVV10 was typically 35 to 45% narrower than by G₀W₀ in our tests."], "caution": "Some of these results are doubtful; see the notes after them.", "structure": {"cell": {"a": 3.692, "b": 5.624, "c": 16.972, "alpha": 94.34, "beta": 96.28, "gamma": 101.7}, "sites": [["C", "2i", 0.0129, 0.5042, 0.2639], ["C", "2i", 0.1672, 0.4585, 0.1391], ["C", "2i", 0.1823, 0.8906, 0.3509], ["C", "2i", 0.1905, 0.7497, 0.2742], ["C", "2i", 0.348, 0.7017, 0.1415], ["C", "2i", 0.361, 0.8497, 0.2112], ["C", "2i", 0.3818, 0.267, 0.4294], ["H", "2i", 0.1275, 0.5785, 0.689], ["H", "2i", 0.0979, 0.2689, 0.4405], ["H", "2i", 0.4762, 0.7709, 0.0911], ["H", "2i", 0.5049, 1.0391, 0.2159], ["H", "2i", 0.5331, 0.4486, 0.421], ["H", "2i", 0.478, 0.8064, 0.5211], ["O", "2i", 0.012, 0.8083, 0.4037], ["O", "2i", 0.3802, 0.1194, 0.3558], ["N", "2i", -0.0016, 0.6407, 0.8026], ["Cl", "2i", 0.1569, 0.2625, 0.0543]], "relaxed_in": "r²SCAN+rVV10", "starting_structure": "a measured one from the Crystallography Open Database"}, "values": {"sites": {"C1": {"Vzz_1e21_V_per_m2": 3.39, "asymmetry": 0.65}, "C2": {"Vzz_1e21_V_per_m2": -3.03, "asymmetry": 0.24}, "C3": {"Vzz_1e21_V_per_m2": -3.25, "asymmetry": 0.97}, "C4": {"Vzz_1e21_V_per_m2": 1.97, "asymmetry": 0.72}, "C5": {"Vzz_1e21_V_per_m2": 2.51, "asymmetry": 0.35}, "C6": {"Vzz_1e21_V_per_m2": 4.28, "asymmetry": 0.17}, "C7": {"Vzz_1e21_V_per_m2": 5.22, "asymmetry": 0.04}, "H1": {"Vzz_1e21_V_per_m2": 2.8, "asymmetry": 0.05, "isotope": "2H", "quadrupole_coupling_size_MHz": 0.193, "highest_NQR_line_MHz": 0.147}, "H2": {"Vzz_1e21_V_per_m2": 2.8, "asymmetry": 0.1, "isotope": "2H", "quadrupole_coupling_size_MHz": 0.194, "highest_NQR_line_MHz": 0.15}, "H3": {"Vzz_1e21_V_per_m2": 2.88, "asymmetry": 0.06, "isotope": "2H", "quadrupole_coupling_size_MHz": 0.199, "highest_NQR_line_MHz": 0.152}, "H4": {"Vzz_1e21_V_per_m2": 2.75, "asymmetry": 0.04, "isotope": "2H", "quadrupole_coupling_size_MHz": 0.19, "highest_NQR_line_MHz": 0.144}, "H5": {"Vzz_1e21_V_per_m2": 2.68, "asymmetry": 0.11, "isotope": "2H", "quadrupole_coupling_size_MHz": 0.185, "highest_NQR_line_MHz": 0.144}, "H6": {"Vzz_1e21_V_per_m2": 2.69, "asymmetry": 0.1, "isotope": "2H", "quadrupole_coupling_size_MHz": 0.186, "highest_NQR_line_MHz": 0.144}, "O1": {"Vzz_1e21_V_per_m2": -14.8, "asymmetry": 0.03, "isotope": "17O", "quadrupole_coupling_size_MHz": 9.15, "highest_NQR_line_MHz": 2.74}, "O2": {"Vzz_1e21_V_per_m2": 15.4, "asymmetry": 0.37, "isotope": "17O", "quadrupole_coupling_size_MHz": 9.56, "highest_NQR_line_MHz": 2.8}, "N": {"Vzz_1e21_V_per_m2": -9.47, "asymmetry": 0.17, "isotope": "14N", "quadrupole_coupling_size_MHz": 4.68, "highest_NQR_line_MHz": 3.71}, "Cl": {"Vzz_1e21_V_per_m2": 34.1, "asymmetry": 0.18, "Vzz_axis": "towards a neighbouring C", "isotope": "35Cl", "quadrupole_coupling_size_MHz": 67.4, "highest_NQR_line_MHz": 33.9}}}, "ground_state": {"method": "r²SCAN+rVV10", "program": "dft", "energy_above_hull_meV_per_atom": 297, "magnetic_order": "none"}, "notes_on_the_results": {"notes": ["By Löwdin's projections, Cl's p orbital along the axis of Vzz holds 1.28 electrons, and the two across it 1.93 each on average. These counts move charge from anions to cations, so they compare only between sites with like neighbours, and to about 0.03 electron. In our tests such counts followed large changes of a gradient, but not always those of about 10%.", "Where the asymmetry is near 1, Vzz's sign and axis say little.", "The remaining notes are on the crystal's structure and ground state.", "Its volume ends 9% smaller than in the measured structure from which it began. The calculation leaves out thermal and zero-point expansion."]}, "run_times": {"this_property": ["r²SCAN+rVV10 single point with electric field gradients (34 atoms, 120 k-points): 15 s on 16 vCPUs (AMD EPYC).", "r²SCAN+rVV10 single point (34 atoms, 120 k-points): 20 s on 16 vCPUs (AMD EPYC).", "Together these used 9.3 vCPU-minutes."]}}